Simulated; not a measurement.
{"formula": "SrSb2", "space_group": "P2_1/m", "property": "surface energy and work function", "of": {"face": "(1 0 0)", "termination": "Sr, with Sb at 1.01 Å beneath it as cut"}, "method": {"name": "r²SCAN+rVV10 on a slab", "program": "dft", "known_error": "In our r²SCAN tests, work functions were 0.2 eV too low on average and up to 0.7 (37 faces of 16 crystals), and five elements' mean surface energies within 21% of measurement; compounds' are untested."}, "notes": ["The surface stress is rough: in our test on one face of a metal, it went from 0.8 to 1.9 N/m with the mesh and the thickness.", "The slab is bare and stoichiometric. A learned potential (PET-OMat) chose its cut and starting positions, from which r²SCAN+rVV10 relaxed it. A reconstruction may have been missed, and no other thickness was tried.", "The values leave out spin–orbit coupling."], "caution": "Some of these results are doubtful; see the notes after them.", "values": {"surface_energy_J_per_m2": 0.66, "work_function_eV": null, "tensile_surface_stress_averaged_over_directions_N_per_m": 0.1, "outer_atoms_move_out_from_slab_middle_A": {"Sr": -0.37}}, "structure": {"cell": {"a": 4.908, "b": 4.296, "c": 9.224, "beta": 100.86}, "sites": [["Sr", "2e", 0.1016, 0.25, 0.2145], ["Sb", "2e", 0.4371, 0.25, 0.8909], ["Sb", "2e", 0.6883, 0.25, 0.4808]], "relaxed_in": "r²SCAN+rVV10", "starting_structure": "a calculated one from the Materials Project", "slab": {"atoms": 18, "thickness_A": 14.5, "surface_cell": {"a": 4.3, "b": 9.22, "gamma": 90.0}}}, "ground_state": {"method": "r²SCAN+rVV10", "program": "dft", "energy_above_hull_meV_per_atom": 0, "magnetic_order": "none"}, "notes_on_the_results": {"notes": ["The crystal has next to no gap, but the slab has one of 0.33 eV, and its Fermi level is taken at the middle of that. So its levels are unreliable, and aren't given as values.", "The cut breaks 15.1 Sr–Sb (3.40 to 3.47 Å) bonds per nm², besides 5.0 Sr–Sb (3.98 Å) contacts, for the two new faces together.", "The remaining notes are on the crystal's structure and ground state.", "Learned potentials relaxed some other structures of this formula and put them higher, and DFT didn't calculate them, so one may still be lower.", "The ground state's bands, in r²SCAN+rVV10, touch or overlap only slightly, and that functional can close a real gap."]}, "run_times": {"this_property": ["The learned potential PET-OMat, first guess at the structure, which DFT may not use (6 atoms): 8 s on 4 vCPUs (Intel Xeon).", "The learned potential PET-OMat, screening and relaxations of candidate slabs, 3 runs (at most 128 atoms): from 23 s (1 face) to 2.2 min (14 faces) on 16 vCPUs, summing to 3.1 min.", "r²SCAN+rVV10 relaxation in a fixed cell, 4 runs (cell with vacuum): from 21 s (12 atoms, 72 k-points, 7 steps) to 2.3 min (24 atoms, 36 k-points, 8 steps) on 16 vCPUs (AMD EPYC), summing to 3.9 min.", "r²SCAN+rVV10 single point, 8 runs: from 11 s (6 atoms, 1,092 k-points) to 2.2 min (24 atoms, 81 k-points, cell with vacuum) on 16 vCPUs (AMD EPYC), summing to 4.7 min.", "r²SCAN+rVV10 single point with band energies (18 atoms, 78 k-points, bands at 21 k-points, cell with vacuum): 31 s on 16 vCPUs (AMD EPYC).", "Together these used 3.3 vCPU-hours.", "These runs were for 4 cuts of its faces together."]}}